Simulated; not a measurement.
{"formula": "VCrCo", "space_group": "P4/nmm", "property": "altermagnetism and spin splitting", "method": {"name": "r²SCAN", "program": "dft", "known_error": "Its classing of a given order agreed with a second analysis for all 137 antiferromagnets in our tests, so it is as sure as the calculated order and structure."}, "notes": ["In the calculated order, spins are opposed in all of the Co–V pairs at 2.46 Å and in all of the Cr–Cr pairs at 2.51 Å. The real crystal's pattern can be another.", "The remaining notes are on the crystal's structure and ground state.", "r²SCAN puts the magnetic metals Cr, Fe and Co too low in energy beside many of their compounds, so one that has been made can seem unstable, most of all where that element is among its competing phases.", "r²SCAN can give a metal moments that are too large, or that the real one lacks, and can choose the wrong order."], "values": {"is_altermagnet": false, "largest_spin_moment_within_a_sphere_μB": 1.88}, "structure": {"origin_choice": 2, "cell": {"a": 2.912, "c": 8.61}, "sites": [["V", "2c", 0.25, 0.25, 0.2402], ["Cr", "2c", 0.25, 0.25, 0.5836], ["Co", "2c", 0.25, 0.25, 0.9156]], "relaxed_in": "r²SCAN", "starting_structure": "a calculated one from the Alexandria database"}, "ground_state": {"method": "r²SCAN", "program": "dft", "energy_above_hull_meV_per_atom": 71, "magnetic_order": "antiferromagnetic"}, "notes_on_the_results": {"notes": ["It isn't an altermagnet, since a translation takes one spin's atoms to the other's, which makes the two spins' bands the same at every k-point. None of the orders that were searched is one."]}}